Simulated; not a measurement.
{"series": "Binding of C₃H₄N₂, to give Ga(III) with n × pyrazole, at a net charge of +3", "what_changes": "the number of ligands, n", "about": "These values are gathered from the members' own records, and the series may have further members that aren't given here. A pair of members is compared in the methods that have both. The methods disagree on it if two put it in opposite orders, each by more than any stated margin, and it's otherwise too close to tell if one is within that margin. Signs are counted likewise. A percentage is null where the mean size is within the margin. Agreement between methods doesn't show that they're right.", "quantities": [{"quantity": "log₁₀ K of binding, with 12 outer waters", "methods_and_checks": ["Single points in def2-TZVPD and SMD water, with any CCSD(T) in a local approximation (DLPNO) and near its basis limit, on B3LYP-D4's structures and vibrations of the lowest forms that a learned potential proposed, at 25 °C. Any CCSD(T) has ωB97M-V's outer waters. All methods share their arrangements, which scatter by about 6 kJ/mol a solute, so small differences between members may be chance. Against 553 binding constants that were measured, or follow from measured constants, ωB97M-V's values with 12 outer waters were 2.5 powers of ten off on average (50% of their mean size), with a mean error of +1.8. The other methods' average misses were: PBE0-D3(BJ) 3.3, r²SCAN-D4 2.9, CCSD(T) 2.5 (on 131). Between like-charged cases that differ only in the ion or the ligand, the 2741 changes were off by 67% of their measured mean size, and 92% of the 1754 of a power of ten or more had the right sign. Within one oxidation state, the 2708 changes were off by 67% of their measured mean size, and 92% of the 1736 of a power of ten or more had the right sign. The check of ωB97M-V, whose marks were 2 powers of ten, 50% and 85%, was missed."], "members": [{"member": "n = 1", "note": "[Ga(H₂O)₆]³⁺ + C₃H₄N₂ ⇌ [Ga(C₃H₄N₂)(H₂O)₅]³⁺ + H₂O.", "ωB97M-V": 2.5, "PBE0-D3(BJ)": 2.5, "r²SCAN-D4": 1.8, "CCSD(T)": 2.7}, {"member": "n = 2", "note": "[Ga(C₃H₄N₂)(H₂O)₅]³⁺ + C₃H₄N₂ ⇌ [Ga(C₃H₄N₂)₂(H₂O)₄]³⁺ + H₂O.", "ωB97M-V": 2.9, "PBE0-D3(BJ)": 3.0, "r²SCAN-D4": 2.8}], "agreement": {"margin": 0.5, "all methods": {"on_each_member's_sign": {"agree": 2, "disagree": 0}, "on_each_pair's_order": {"agree": 0, "disagree": 0, "too_close_to_tell": 1}}, "PBE0-D3(BJ) against ωB97M-V": {"on_each_member's_sign": {"agree": 2, "disagree": 0}, "on_each_pair's_order": {"agree": 0, "disagree": 0, "too_close_to_tell": 1}, "mean_difference": 0.05, "mean_absolute_difference_as_percent_of_the_mean_size": 1.9, "mean_absolute_difference_in_changes_between_members_as_percent_of_their_mean_size": null}, "r²SCAN-D4 against ωB97M-V": {"on_each_member's_sign": {"agree": 2, "disagree": 0}, "on_each_pair's_order": {"agree": 0, "disagree": 0, "too_close_to_tell": 1}, "mean_difference": -0.4, "mean_absolute_difference_as_percent_of_the_mean_size": 14.8, "mean_absolute_difference_in_changes_between_members_as_percent_of_their_mean_size": null}}}, {"quantity": "log₁₀ K of binding, with no outer waters", "methods_and_checks": ["Single points in def2-TZVPD and SMD water, with any CCSD(T) in a local approximation (DLPNO) and near its basis limit, on B3LYP-D4's structures and vibrations of the lowest forms that a learned potential proposed, at 25 °C. Each species' form was chosen by ωB97M-V, allowing for outer waters, and so needn't be its lowest without them, or in another method. Against 553 binding constants that were measured, or follow from measured constants, ωB97M-V's values with no outer waters were 9.3 powers of ten off on average (185% of their mean size), with a mean error of +9.3. The other methods' average misses were: PBE0-D3(BJ) 10.0, r²SCAN-D4 10.1, LC-ωPBE-D3(BJ) 10.4, CCSD(T) 9.1 (on 188). Between like-charged cases that differ only in the ion or the ligand, the 2741 changes were off by 121% of their measured mean size, and 93% of the 1754 of a power of ten or more had the right sign. Within one oxidation state, the 2708 changes were off by 120% of their measured mean size, and 93% of the 1736 of a power of ten or more had the right sign. The check of ωB97M-V, whose marks were 2 powers of ten, 50% and 85%, was missed."], "members": [{"member": "n = 1", "note": "[Ga(H₂O)₆]³⁺ + C₃H₄N₂ ⇌ [Ga(C₃H₄N₂)(H₂O)₅]³⁺ + H₂O.", "ωB97M-V": 3.4, "PBE0-D3(BJ)": 4.0, "r²SCAN-D4": 3.1, "LC-ωPBE-D3(BJ)": 4.5, "CCSD(T)": 3.5}, {"member": "n = 2", "note": "[Ga(C₃H₄N₂)(H₂O)₅]³⁺ + C₃H₄N₂ ⇌ [Ga(C₃H₄N₂)₂(H₂O)₄]³⁺ + H₂O.", "ωB97M-V": 3.2, "PBE0-D3(BJ)": 3.7, "r²SCAN-D4": 2.9, "LC-ωPBE-D3(BJ)": 4.4}], "agreement": {"margin": 0.5, "all methods": {"on_each_member's_sign": {"agree": 2, "disagree": 0}, "on_each_pair's_order": {"agree": 0, "disagree": 0, "too_close_to_tell": 1}}, "PBE0-D3(BJ) against ωB97M-V": {"on_each_member's_sign": {"agree": 2, "disagree": 0}, "on_each_pair's_order": {"agree": 0, "disagree": 0, "too_close_to_tell": 1}, "mean_difference": 0.55, "mean_absolute_difference_as_percent_of_the_mean_size": 16.7, "mean_absolute_difference_in_changes_between_members_as_percent_of_their_mean_size": null}, "r²SCAN-D4 against ωB97M-V": {"on_each_member's_sign": {"agree": 2, "disagree": 0}, "on_each_pair's_order": {"agree": 0, "disagree": 0, "too_close_to_tell": 1}, "mean_difference": -0.3, "mean_absolute_difference_as_percent_of_the_mean_size": 9.1, "mean_absolute_difference_in_changes_between_members_as_percent_of_their_mean_size": null}, "LC-ωPBE-D3(BJ) against ωB97M-V": {"on_each_member's_sign": {"agree": 2, "disagree": 0}, "on_each_pair's_order": {"agree": 0, "disagree": 0, "too_close_to_tell": 1}, "mean_difference": 1.15, "mean_absolute_difference_as_percent_of_the_mean_size": 34.8, "mean_absolute_difference_in_changes_between_members_as_percent_of_their_mean_size": null}}}, {"quantity": "the product's shortest bond from the centre to that ligand, in Å", "methods_and_checks": ["B3LYP-D4 in C-PCM water, with no outer waters. Each species' form was chosen by ωB97M-V, allowing for outer waters, and so needn't be its lowest without them, or in another method."], "members": [{"member": "n = 1", "note": "In [Ga(C₃H₄N₂)(H₂O)₅]³⁺.", "B3LYP-D4": 1.99}, {"member": "n = 2", "note": "In [Ga(C₃H₄N₂)₂(H₂O)₄]³⁺.", "B3LYP-D4": 1.998}]}]}